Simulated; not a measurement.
{"formula": "Zr2Ni7", "space_group": "C2/m", "property": "surface energy and work function", "of": {"face": "(0 0 1)", "termination": "2 Ni, with Zr at 0.43 Å beneath it as cut"}, "method": {"name": "r²SCAN on a slab", "program": "dft", "known_error": "In our r²SCAN tests, work functions were 0.2 eV too low on average and up to 0.7 (37 faces of 16 crystals), and five elements' mean surface energies within 21% of measurement; compounds' are untested."}, "notes": ["The slab has no spin, so any moment that Ni would take up at the face is left out.", "The surface stress is rough: in our test on one face of a metal, it went from 0.8 to 1.9 N/m with the mesh and the thickness.", "The cut breaks 21.1 Ni–Ni (2.40 to 2.55 Å), 21.1 Zr–Ni (2.73 Å) and 5.3 Zr–Zr (3.27 Å) bonds per nm², for the two new faces together.", "The slab is bare and stoichiometric. A learned potential (PET-OMat) chose its cut and starting positions, from which r²SCAN relaxed it. A reconstruction may have been missed, and no other thickness was tried."], "structure": {"cell": {"a": 4.648, "b": 8.157, "c": 6.241, "beta": 106.03}, "sites": [["Zr", "4i", 0.3917, 0, 0.7277], ["Ni", "2a", 0, 0, 0], ["Ni", "4e", 0.25, 0.25, 0], ["Ni", "8j", 0.1269, 0.1663, 0.3434]], "relaxed_in": "r²SCAN", "starting_structure": "a calculated one from the Materials Project", "slab": {"atoms": 27, "thickness_A": 18.0, "surface_cell": {"a": 4.65, "b": 4.69, "gamma": 60.3}}}, "values": {"surface_energy_J_per_m2": 2.38, "work_function_eV": 4.87, "tensile_surface_stress_averaged_over_directions_N_per_m": 2.1, "outer_atoms_move_out_from_slab_middle_A": {"Ni": -0.06}}, "ground_state": {"method": "r²SCAN", "program": "dft", "energy_above_hull_meV_per_atom": 0, "magnetic_order": "none"}, "run_times": {"this_property": ["The learned potential PET-OMat, first guess at the structure, which DFT may not use (9 atoms): 8 s on 4 vCPUs (Intel Xeon).", "The learned potential PET-OMat, screening and relaxations of candidate slabs, 4 runs (at most 112 atoms): from 53 s (1 face) to 4.1 min (13 faces) on 16 vCPUs (AMD EPYC), summing to 8.1 min.", "r²SCAN relaxation in a fixed cell, 5 runs (cell with vacuum): from 28 s (27 atoms, 64 k-points, 5 steps) to 79 s (54 atoms, 24 k-points, 4 steps) on 16 vCPUs (AMD EPYC), summing to 4.6 min.", "r²SCAN single point, 9 runs: from 21 s (9 atoms, 1,584 k-points) to 1.9 min (54 atoms, 60 k-points, cell with vacuum) on 16 vCPUs (AMD EPYC), summing to 9.2 min.", "Together these used 5.8 vCPU-hours.", "These runs were for 5 cuts of its faces together."]}}